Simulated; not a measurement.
{"layers_of": "C6H6", "formula": "C6H6", "series": "Only the coverage changes.", "abbreviations": {"C6H6": "benzene, C6H6"}, "face": "C54-TiSi₂(111)", "about": "Part of a network of reactions for the thermal atomic layer deposition of TiSi2 on itself. The slab was cut from the crystal at rev-vdW-DF2's lattice (a = 4.805, b = 8.267, c = 8.541 Å), and is 6.9 Å thick, with its lowest 42% of atoms held and Si outermost. In rev-vdW-DF2 it had the lowest surface energy of 26 endings of 9 low-index faces that aren't polar, each in its smallest cell, at chemical potentials midway between those of the film's equilibria with its two neighbouring solids. In rev-vdW-DF2's tests of this slab with Cl, CO and an adatom, a finer k-mesh than the energies' moved an energy of adsorption by up to 0.01 eV (1.1%), a wider cell (where the site was the same) by 0.006 eV (0.5%), and more held layers by 0.04 eV (3.5%), where the percentages are of those energies' mean size. The film is taken to be this form of the crystal, though it may grow in another, or be amorphous.", "method": "Plane-wave PAW DFT in our DFT code. rev-vdW-DF2 made the structures and vibrations, from starts that learned potentials proposed, and r²SCAN+rVV10, optB88-vdW and RPBE are single points on those structures. optB88-vdW is close kin to rev-vdW-DF2, so their agreement shows little. RPBE has no dispersion, so it binds large fragments too weakly, to the slab and to each other. A star marks what is adsorbed. Energies are electronic, with no zero-point energy unless they say so. PET-MAD ran with D3 dispersion. The slab is Ti24Si48, with its lowest 30 atoms held, in a cell of 1.36 nm² by 27.5 Å, with a dipole correction. Its k-mesh is 2×2 shifted for structures and 3×3 for energies, which are extrapolated from a Gaussian smearing of 0.2 eV. Each energy had a search for lower electronic states. rev-vdW-DF2's also tested for a magnet, and the other methods have spin only where it found one. Each layer is the lowest that was found with every copy whole and touching the slab, and with no atom of the slab over about 1.8 Å from its site. It has to repeat with the cell, so an order that doesn't fit is missed. Copies may not come within bonding distance, of about 1.25 single bonds, except by metal, Si or B atoms, or as bare P. Nothing here tests a layer against breaking up, or against a compound of the film. The cell holds only a few copies, and some counts can't pack evenly in it. So where the binding jumps, and by how much, depends on the cell as well as on the ligand. ", "known_errors": ["Against 9 binding energies of H, O and small molecules on Ru, Rh and Ir, derived from measurements, the mean absolute error was 0.33 eV (29% of the mean size) in rev-vdW-DF2, 0.49 (43%) in r²SCAN+rVV10, 0.33 (29%) in optB88-vdW and 0.29 (25%) in RPBE. In rev-vdW-DF2, all of them were too strong. RPBE's error is mostly that of NH₃ and two alkanes, which it binds too weakly or not at all. In rev-vdW-DF2, 7 differences between them of over 0.2 eV (0.61 on average) were 25% off, and 100% had the right sign. So rev-vdW-DF2 missed our pass mark (0.2 eV and 25%, with differences under 50% off and 85% right in sign). Trends between faces are barely tested. No measured case had a halogen, a precursor or a large ligand, or was on Mo or a compound.", "Against the 7 densest layers seen in vacuum on Ru and Rh, the mean absolute error was 0.10 of a layer (17% of the mean size) in rev-vdW-DF2, 0.14 (23%) in r²SCAN+rVV10, 0.10 (17%) in optB88-vdW and 0.08 (14%) in RPBE. Ours end where one more molecule binds by under 30 kT, partly at assumed temperatures, and Cl's and Br's were 56% and 31% too dense in rev-vdW-DF2, though slow sticking may limit the measured ones. Against 2 measured falls of binding with coverage on Ru, the mean absolute error was 0.18 eV (41% of the mean size) in rev-vdW-DF2, 0.15 (34%) in r²SCAN+rVV10, 0.18 (40%) in optB88-vdW and 0.07 (16%) in RPBE. So rev-vdW-DF2 met our pass mark (20% in the layers, and 0.2 eV and 50% in the falls). No measured case was of a large ligand, or on Mo or a compound.", "For 42 random fragments and faces, a search twice as long from another seed differed by 0.010 eV a copy on average over 216 counts (4% of their mean change with coverage), and 0.24 at worst, where no atom of the slab had moved by over 0.8 Å. Where one had, it was 0.037 eV a copy on average over 69 counts (11% of their mean change with coverage), and 0.23 at worst.", "In 54 random cases with no spin in the narrower cells, VASP's r²SCAN+rVV10 gave the changes in a copy's mean energy with coverage within 0.011 eV of this program's on average (2.4% of their mean size), and 0.05 eV at worst."], "search": "At each count the learned potential PET-MAD began 48 to 96 relaxations, of ordered and random arrangements and of changes to the lowest. Another learned potential also ranked the lowest, with short anneals. DFT relaxed up to 5 of each count, and a lower one may exist.", "reaction": "C6H6(g) → C6H6*", "how_to_read": "A further copy's energy is the mean for those added since the row before. Structures have z from the clean slab's highest atom, and leave out H. Distances between copies leave out H.", "clean_face_in_rev-vdW-DF2": {"sides_Å": [[11.89, 0.0], [-3.26, 11.46]], "repeats_of_its_smallest_cell": 6, "work_function_eV": 4.68, "highest_atoms_Å": "Si 5.89 2.70 -2.36; Si -0.05 2.70 -2.36; Si 8.77 6.52 -2.36; Si 2.82 6.52 -2.36; Si 5.70 10.34 -2.36; Si -0.24 10.34 -2.36; Ti 1.99 1.18 -1.77; Ti 7.94 1.18 -1.77; Ti 4.87 5.00 -1.77; Ti -1.08 5.00 -1.77; Ti 1.80 8.82 -1.77; Ti 7.74 8.82 -1.77; Ti 4.92 0.45 -1.00; Ti 10.87 0.45 -1.00; Ti 7.80 4.27 -1.00; Ti 1.86 4.27 -1.00; Ti 4.73 8.09 -1.00; Ti -1.21 8.09 -1.00; Si 3.81 2.75 -0.64; Si 9.75 2.75 -0.64; Si 6.68 6.57 -0.64; Si 0.74 6.57 -0.64; Si 3.61 10.39 -0.64; Si -2.33 10.39 -0.64; Si 6.14 2.61 0.00; Si 0.20 2.61 0.00; Si 9.02 6.43 0.00; Si 3.07 6.43 0.00; Si 5.95 10.25 0.00; Si 0.01 10.25 0.00"}, "layers": [{"copies": 1, "per_nm²": 0.7, "each_further_copy_eV": {"rev-vdW-DF2": -0.47, "r²SCAN+rVV10": -0.49, "optB88-vdW": -0.57, "RPBE": 0.22, "range": "0.79 eV, 181% of their mean size (0.10 eV without RPBE)", "signs": "differ, but only by RPBE's"}, "in_rev-vdW-DF2": {"copies_by_their_bonds": {"no bond to the slab": 1}, "mean_bader_charge_e": 0.01, "work_function_eV": 4.44, "largest_move_of_a_slab_atom_Å": 0.03, "structure_Å": "C 7.60 4.52 2.98; C 8.82 5.19 3.13; C 8.84 6.59 3.13; C 7.66 7.31 2.97; C 6.44 6.64 2.82; C 6.42 5.24 2.82"}}, {"copies": 2, "per_nm²": 1.5, "each_further_copy_eV": {"rev-vdW-DF2": -0.5, "r²SCAN+rVV10": -0.53, "optB88-vdW": -0.63, "RPBE": 0.31, "range": "0.94 eV, 191% of their mean size (0.13 eV without RPBE)", "signs": "differ, but only by RPBE's"}, "mean_of_all_copies_eV": {"rev-vdW-DF2": -0.49, "r²SCAN+rVV10": -0.51, "optB88-vdW": -0.6, "RPBE": 0.27}, "in_rev-vdW-DF2": {"copies_by_their_bonds": {"no bond to the slab": 2}, "to_the_nearest_other_copy_Å": "3.75", "mean_bader_charge_e": -0.01, "work_function_eV": 4.39, "largest_move_of_a_slab_atom_Å": 0.02, "structure_Å": "C 7.03 4.70 3.12; C 8.25 5.23 3.54; C 8.45 6.61 3.53; C 7.43 7.47 3.10; C 6.21 6.94 2.68; C 6.01 5.55 2.69; C 1.08 4.70 3.12; C 2.30 5.23 3.55; C 2.51 6.61 3.53; C 1.49 7.46 3.10; C 0.27 6.94 2.68; C 0.06 5.56 2.69"}}, {"copies": 3, "per_nm²": 2.2, "each_further_copy_eV": {"rev-vdW-DF2": -0.51, "r²SCAN+rVV10": -0.53, "optB88-vdW": -0.66, "RPBE": 0.28, "range": "0.94 eV, 190% of their mean size (0.15 eV without RPBE)", "signs": "differ, but only by RPBE's"}, "mean_of_all_copies_eV": {"rev-vdW-DF2": -0.5, "r²SCAN+rVV10": -0.52, "optB88-vdW": -0.62, "RPBE": 0.27}, "in_rev-vdW-DF2": {"copies_by_their_bonds": {"no bond to the slab": 3}, "to_the_nearest_other_copy_Å": "3.63 to 3.67", "mean_bader_charge_e": -0.02, "work_function_eV": 4.33, "largest_move_of_a_slab_atom_Å": 0.04, "structure_Å": "C 2.55 11.11 2.83; C 2.24 9.76 2.65; C 1.00 9.27 3.06; C 0.08 10.12 3.66; C 0.39 11.47 3.85; C 1.63 11.97 3.43; C 4.05 4.31 2.83; C 2.84 3.60 2.78; C 1.66 4.21 3.20; C 1.68 5.53 3.68; C 2.88 6.23 3.72; C 4.07 5.63 3.30; C 8.34 9.72 2.71; C 7.11 9.17 3.05; C 6.06 10.00 3.47; C 6.26 11.39 3.54; C 7.50 11.93 3.19; C 8.54 11.10 2.78"}}, {"copies": 4, "per_nm²": 2.9, "each_further_copy_eV": {"rev-vdW-DF2": -0.61, "r²SCAN+rVV10": -0.61, "optB88-vdW": -0.8, "RPBE": 0.2, "range": "1.00 eV, 180% of their mean size (0.19 eV without RPBE)", "signs": "differ, but only by RPBE's"}, "mean_of_all_copies_eV": {"rev-vdW-DF2": -0.52, "r²SCAN+rVV10": -0.54, "optB88-vdW": -0.67, "RPBE": 0.25}, "in_rev-vdW-DF2": {"copies_by_their_bonds": {"no bond to the slab": 4}, "to_the_nearest_other_copy_Å": "3.66 to 3.67", "mean_bader_charge_e": -0.03, "work_function_eV": 4.37, "largest_move_of_a_slab_atom_Å": 0.02, "structure_Å": "C 4.67 3.69 3.06; C 3.43 3.16 2.70; C 3.19 1.79 2.79; C 4.20 0.94 3.27; C 5.43 1.47 3.65; C 5.67 2.84 3.54; C 9.12 1.83 2.77; C 10.09 0.93 3.24; C 11.34 1.40 3.64; C 11.63 2.77 3.56; C 10.67 3.66 3.09; C 9.41 3.19 2.70; C 8.54 9.00 2.84; C 9.75 8.78 3.50; C 9.94 7.61 4.23; C 8.93 6.65 4.29; C 7.72 6.87 3.63; C 7.52 8.04 2.90; C 2.44 8.86 2.80; C 3.67 8.87 3.46; C 4.03 7.81 4.29; C 3.16 6.73 4.46; C 1.93 6.72 3.79; C 1.57 7.79 2.97"}}, {"copies": 6, "per_nm²": 4.4, "mean_of_all_copies_eV": {"rev-vdW-DF2": 1.14, "r²SCAN+rVV10": 1.13, "optB88-vdW": 1.07, "RPBE": 2.5}, "in_rev-vdW-DF2": {"copies_by_their_bonds": {"C to 1 Si (×2)": 6}, "bonds_to_the_slab_Å": {"C–Si": "1.92 to 1.97"}, "to_the_nearest_other_copy_Å": "3.05 to 3.21", "mean_bader_charge_e": -1.27, "work_function_eV": 3.56, "largest_move_of_a_slab_atom_Å": 1.48, "structure_Å": "C 4.15 9.81 1.26; C 3.19 9.89 2.40; C 3.67 10.05 3.65; C 5.10 10.16 3.91; C 5.95 10.46 2.90; C 5.38 10.66 1.53; C 1.27 5.99 1.25; C 0.31 6.07 2.40; C 0.79 6.23 3.65; C 2.22 6.34 3.91; C 3.07 6.64 2.90; C 2.50 6.84 1.53; C -1.60 2.17 1.26; C -2.56 2.25 2.40; C -2.08 2.41 3.65; C -0.66 2.52 3.91; C 0.20 2.82 2.90; C -0.37 3.02 1.53; C -3.06 7.24 1.38; C -3.03 6.22 2.47; C -2.83 6.61 3.75; C -2.64 8.00 4.10; C -2.92 8.99 3.21; C -3.50 8.63 1.88; C 5.95 3.42 1.38; C 5.98 2.40 2.47; C 6.18 2.79 3.75; C 6.37 4.18 4.10; C 6.10 5.17 3.21; C 5.51 4.81 1.88; C 3.07 -0.40 1.39; C 3.11 -1.42 2.47; C 3.31 -1.03 3.75; C 3.50 0.36 4.10; C 3.22 1.35 3.21; C 2.64 0.99 1.88"}}], "denser_layers": "The search stopped once further copies bound over 3.5 eV more weakly than a lone one on PET-MAD. Beyond 4 in the cell further copies are unbound against C6H6(g) in every method, so those rows are forced packings. A real layer may saturate well before that, or take up more by rebuilding the face further.", "whether_the_methods_agree_on_further_copies": {"margin_eV": 0.05, "on_each_member's_sign": {"agree": 0, "disagree": 4}, "on_each_pair's_order": {"agree": 2, "disagree": 2, "too_close_to_tell": 2}}, "doubts": ["Some of these results are doubtful; see the notes after them."], "notes_on_the_results": {"doubts": ["The layer of 5 has no energy. In DFT a copy rose out of contact with the slab.", "With 6 in the cell, atoms of the slab move by up to 1.5 Å, which the listed structures don't show. So those energies include a lifting of atoms or a rebuilding of the face, which wasn't searched for itself. They can lie several eV a cell above the lowest, so no further copy's energy is listed between such a row and the next."]}, "run_times": ["a search for a fragment's layers with the learned potential PET-MAD (144 atoms): 2,780 s on 16 vCPUs (AMD EPYC).", "anneals by molecular dynamics, and relaxations with a learned potential, and not DFT, 6 runs (84 to 144 atoms): 46 to 96 s each on one shared H100.", "relaxations with a learned potential, and not DFT, 6 runs (84 to 144 atoms): 2 to 3 s each on one shared H100.", "rev-vdW-DF2 relaxation of a slab in our DFT code, 29 runs (72 to 144 atoms): 25 to 482 s each on 16 vCPUs (AMD EPYC, Intel Xeon).", "rev-vdW-DF2 single point on a slab in our DFT code, with a search for lower electronic states, 7 runs (72 to 144 atoms): 23 to 402 s each on 16 vCPUs (AMD EPYC).", "r²SCAN+rVV10 single point on a slab in our DFT code, with a search for lower electronic states, 6 runs (72 to 144 atoms): 142 to 373 s each on 16 vCPUs (AMD EPYC, Intel Xeon).", "optB88-vdW single point on a slab in our DFT code, with a search for lower electronic states, 6 runs (72 to 144 atoms): 46 to 130 s each on 16 vCPUs (AMD EPYC, Intel Xeon).", "RPBE single point on a slab in our DFT code, with a search for lower electronic states, 6 runs (72 to 144 atoms): 40 to 73 s each on 16 vCPUs (AMD EPYC, Intel Xeon)."]}